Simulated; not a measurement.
{"formula": "NaCaHgBi", "space_group": "F-43m", "property": "spin–orbit splittings at the band edges", "method": {"name": "r²SCAN with spin–orbit coupling", "program": "dft", "known_error": "In our tests on 11 semiconductors with no atom heavier than tellurium, r²SCAN's split-off energies were typically 5% under the measured ones (in Carrier and Wei, arXiv:cond-mat/0403409), while its gaps are usually too narrow, and its spin splittings have had only one test against measurement (Sakano et al., arXiv:1205.3005)."}, "notes": ["The bands, and so the gap, were made self-consistent with spin–orbit coupling, with no atom moved.", "Coordinates of k are in the reciprocal axes of the conventional cell.", "The remaining notes are on the crystal's structure and ground state.", "The ground state's two gaps alone don't show whether spin–orbit coupling has inverted the bands.", "Without spin–orbit coupling, the gap in r²SCAN+rVV10 of a compound of Pb, Bi or Po can be far wider than the real one, as it is in PbTe and Bi₂Te₃.", "With spin–orbit coupling a gap in r²SCAN+rVV10 is usually too narrow, unless the bands are inverted, so it needn't be nearer the real one than the gap without."], "caution": "Some of these results are doubtful; see the notes after them.", "values": {"r²SCAN_gap_without_the_coupling_eV": 0.42, "r²SCAN_gap_with_the_coupling_eV": 0.09, "valence_top_at": "near k = (0.5, 0.5, 0.49)", "conduction_bottom_at": "L", "valence_spin_splitting_meV": 21, "valence_spin_splitting_coefficient_α_eV_Å": 1.8, "conduction_spin_splitting_meV": 5, "conduction_spin_splitting_coefficient_α_eV_Å": 0.69}, "structure": {"cell": {"a": 7.599}, "sites": [["Na", "4a", 0, 0, 0], ["Ca", "4b", 0.5, 0.5, 0.5], ["Hg", "4c", 0.25, 0.25, 0.25], ["Bi", "4d", 0.75, 0.75, 0.75]], "relaxed_in": "r²SCAN+rVV10", "starting_structure": "a calculated one from the Alexandria database"}, "ground_state": {"method": "r²SCAN+rVV10", "program": "dft", "energy_above_hull_meV_per_atom": 0, "magnetic_order": "none"}, "notes_on_the_results": {"notes": ["In so narrow a gap the coupling may have inverted the bands, which this calculation doesn't check.", "Without the coupling, the valence edge at L has three levels within 1.02 eV. With it, the second pair of levels there lies 746 meV lower than the first, and the third 1.97 eV lower. The closest fit to one threefold level has a split-off energy of 1.41 eV. That doesn't count as a value, since levels so far apart may be unrelated, and fit by chance.", "Without the coupling, the conduction edge at L has three levels within 781 meV. With it, the second pair of levels there lies 785 meV higher than the first, and the third 1.18 eV higher. The closest fit to one threefold level has a split-off energy of 687 meV. That doesn't count as a value, since levels so far apart may be unrelated, and fit by chance.", "Spins at the valence edge: the band's two branches lie 21 meV apart. The edge lies 0.007 Å⁻¹ from L, where time reversal makes them meet, and 6.1 meV higher than the band there. Near L they part by 2αk, with a linear coefficient α of 1.80 eV Å across [1 1 1] and next to nothing along it. The spins circle round the point at right angles to k, in Rashba's pattern. Their component along any one axis makes up at most 50% of their squared length, with each direction of k weighted by its splitting squared. The points that are equivalent to it, or nearly, have other axes, and over them all the share is 33%. Rashba's pattern makes up 100% of the spins' squared length, with the same weights.", "Spins at the conduction edge: the band's two branches lie 4.9 meV apart. The edge lies 0.004 Å⁻¹ from L, where time reversal makes them meet, and under 1 meV lower than the band there. Near L they part by 2αk, with a linear coefficient α of 0.69 eV Å across [1 1 1] and next to nothing along it. The spins circle round the point at right angles to k, in Rashba's pattern. Their component along any one axis makes up at most 50% of their squared length, with each direction of k weighted by its splitting squared. The points that are equivalent to it, or nearly, have other axes, and over them all the share is 33%. Rashba's pattern makes up 100% of the spins' squared length, with the same weights."]}, "run_times": {"this_property": ["r²SCAN single point, 2 runs (4 atoms): 6 s (5×5×5 k-mesh) and 9 s (7×7×7 k-mesh) on 4 vCPUs (Intel Xeon).", "r²SCAN single point with band energies, 2 runs (4 atoms, 6×6×6 k-mesh): 8 s (bands at 12 k-points) and 12 s (bands at 46 k-points) on 4 vCPUs (Intel Xeon).", "r²SCAN+SOC single point with band energies (4 atoms, 5×5×5 k-mesh, with a search for the band edges over many further k-points): 19 s on 16 vCPUs (Intel Xeon).", "Together these used 7.4 vCPU-minutes."]}}